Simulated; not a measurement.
{"formula": "CsTiVF6", "space_group": "Imma", "property": "orbital make-up of the electronic states", "method": {"name": "r²SCAN+U (U = 1.4 eV on Ti and 1 eV on V), with Löwdin's projections of the states", "program": "our DFT code", "known_error": "In our tests on eleven compounds of Cr to Ni, VASP's U, which acts on other orbitals than our DFT code's, gave the d states 1 to 9 points more of the valence edge, in one made the lowest empty state another band's, and moved the d states' centre up by up to 0.4 eV and the anion's p down by up to 0.6 in the five where those were compared, while another choice of orbitals often changes a share by 10 to 60% of itself."}, "notes": ["Our DFT code projects the states on free atoms' orbitals, made orthogonal by Löwdin's method, and our own script averages over energy, so counts and shares are approximate.", "A shell's centre is the mean energy of the middle 80% of its filled states, over all its element's atoms, and its marks are the means around their 10% and 90% points. Its count includes its share of the bonds, so a formally empty shell has one too.", "What a shell has below the lowest energy that is counted, as in the 2s bands of N, O and F, is left out, so its count can be short.", "Energies are from the valence-band top, and states are counted down to −12 eV, or −17 for Cs 5p. A shell may have gaps between its marks, so its centre is a mean and needn't be a level. Weight in a distant band can pull a mark far out, and the centre too.", "The U lowers the filled states of the shell that it acts on and raises the empty ones, so these figures depend on its size.", "The shares of the highest filled and the lowest empty state are means over any states that are degenerate with them. Those within 0.3 eV can differ, since a flatter band nearby can outweigh that state.", "The rest of the states lies in shells that aren't named, such as most elements' outer s, or in no orbital, as between the atoms. Most metals' empty p shells aren't projected on, so their neighbours' counts and shares take in part of that weight.", "The empty d shell of Cs isn't projected on, so the other atoms' shares take in part of that weight.", "These states are calculated without spin–orbit coupling, which would split Cs 5p.", "The remaining notes are on the crystal's structure and ground state.", "In our tests on five chlorides and bromides, the gap in r²SCAN with a U was up to 1.5 eV too narrow. We have tested no fluoride, whose gap may be several eV too narrow.", "r²SCAN+U can choose the wrong magnetic order, or give one to a crystal that really has none."], "caution": "The crystal's structure or ground state is in some doubt; see the notes after the results.", "structure": {"cell": {"a": 7.531, "b": 7.512, "c": 10.497}, "sites": [["Cs", "4e", 0, 0.25, 0.6194], ["Ti", "4a", 0, 0, 0], ["V", "4c", 0.25, 0.25, 0.25], ["F", "4e", 0, 0.25, 0.3281], ["F", "4e", 0, 0.25, 0.9304], ["F", "16j", 0.1906, 0.0474, 0.1223]], "relaxed_in": "r²SCAN+U (U = 1.4 eV on Ti and 1 eV on V)", "starting_structure": "a calculated one from the Alexandria database"}, "values": {"filled_shells": {"Cs 5p": {"electrons_per_atom": 6.0, "centre_eV": -9.85, "lower_mark_eV": -10.0, "upper_mark_eV": -9.3}, "Ti 3d": {"electrons_per_atom": 2.0, "centre_eV": -4.75, "lower_mark_eV": -8.4, "upper_mark_eV": -1.2}, "V 3d": {"electrons_per_atom": 3.4, "centre_eV": -1.1, "lower_mark_eV": -7.0, "upper_mark_eV": -0.2}, "F 2p": {"electrons_per_atom": 5.7, "centre_eV": -6.9, "lower_mark_eV": -8.2, "upper_mark_eV": -5.7}}, "shares_within_0.3_eV_of_the_valence_band_top_percent": {"V 3d": 88, "F 2p": 9, "Ti 3d": 2, "the rest": 1}, "shares_within_0.3_eV_of_the_conduction_band_bottom_percent": {"Ti 3d": 87, "F 2p": 8, "V 3d": 2, "the rest": 2}, "shares_of_the_highest_filled_state_percent": {"V 3d": 87, "F 2p": 12, "the rest": 1}, "shares_of_the_lowest_empty_state_percent": {"Ti 3d": 91, "F 2p": 5, "V 3d": 3, "the rest": 1}, "other_spins_edge_below_the_valence_band_top_eV": 5.37, "other_spins_edge_above_the_conduction_band_bottom_eV": 0.71, "top_and_bottom_have_opposite_spins": false}, "ground_state": {"method": "r²SCAN+U", "program": "our DFT code", "energy_above_hull_meV_per_atom": 0, "magnetic_order": "ferromagnetic"}, "notes_on_the_results": {"notes": ["The highest energy at which Cs 5p holds most of the states is −9.65 eV, and the next band begins 0.70 eV above that.", "The remaining notes are on the crystal's structure and ground state.", "The electrons with a U may settle in several states, and this is the lowest that a search found in this cell."]}, "run_times": {"this_property": ["Our DFT code, r²SCAN+U single point with density of states (18 atoms, 6×6×6 k-mesh, 11×11×11 k-mesh for the density of states, spin-polarised): 1.9 min on 16 vCPUs (Intel Xeon)."]}}